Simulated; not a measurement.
{"formula": "Y3BiO7", "space_group": "Cmcm", "property": "Bader charges", "method": {"name": "r²SCAN, with Bader's analysis of the density", "program": "our DFT code", "known_error": "In our tests on over 100 crystals, our DFT code's and VASP's mean charges of an element differed by 0.01 e in the median, and by about 0.3 e at most, in perchlorates, where our DFT code's match a calculation with all the electrons."}, "notes": ["Sites are numbered by element in the order of the structure's list, and are given only where an element's atoms differ by 0.05 e or more.", "A Bader charge is not an oxidation state: in a salt it's usually smaller, and in an alloy it also counts how the atoms share the space.", "Our own script averages the atoms' charges, and gives any maximum of the density on a bond between two like atoms of a non-metal or metalloid to those atoms.", "The values leave out spin–orbit coupling.", "The remaining notes are on the crystal's structure and ground state.", "The gap in r²SCAN is typically 20 to 30% too narrow, by our tests."], "caution": "The crystal's structure or ground state is in some doubt; see the notes after the results.", "values": {"mean_charges_e": {"Y": 2.26, "Bi": 2.64, "O": -1.35}, "charges_of_unlike_sites_e": {"O1": -1.44, "O2": -1.28, "O3": -1.48, "O4": -1.31}, "mean_basin_volumes_Å3": {"Y": 12.6, "Bi": 12.6, "O": 14.5}}, "structure": {"cell": {"a": 7.518, "b": 10.638, "c": 7.605}, "sites": [["Y", "4a", 0, 0, 0], ["Y", "8g", 0.2339, 0.2644, 0.25], ["Bi", "4b", 0, 0.5, 0], ["O", "4c", 0, 0.1372, 0.25], ["O", "4c", 0, 0.4169, 0.25], ["O", "4c", 0, 0.8689, 0.25], ["O", "16h", 0.2073, 0.3736, 0.53]], "relaxed_in": "r²SCAN", "starting_structure": "a calculated one from the Alexandria database"}, "ground_state": {"method": "r²SCAN", "program": "our DFT code", "energy_above_hull_meV_per_atom": 11, "magnetic_order": "none"}, "notes_on_the_results": {"notes": ["The remaining notes are on the crystal's structure and ground state.", "The crystal lies 11 meV per atom above another structure of this formula, one built by analogy with a form of Tb₃SbO₇, in space group P-1."]}, "run_times": {"this_property": ["Our DFT code, r²SCAN single point with Bader charges (22 atoms, 128 k-points): 28 s on 4 vCPUs (AMD EPYC)."]}}